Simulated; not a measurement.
{"material": "amorphous SiO₂/largely crystalline HfO₂ with an oxide layer of 50% Dy and 50% La, at 3.6×10¹⁴ cations/cm²", "family": "thinner and thicker dipole layers between amorphous silica and largely crystalline hafnia", "design": {"dopant": "La", "codopant": "Dy", "share": 50, "cations": 4}, "added_cations_1e14_per_cm2": {"Dy": 1.81, "La": 1.81}, "method": "Learned potentials made this structure. NEP89 quenched the two films, and PET-MAD relaxed them, and then, with every mass set to 25 u, melted the middle of the stack at 5000 K, held it at 3200 K for 4.5 ps, cooled it to 1400 K in 9 ps and then to 100 K, and relaxed it. r²SCAN in our DFT code at 500 eV (PAW, Γ point, dipole correction) then relaxed it for up to 12 steps, towards 0.12 eV/Å. Atoms tagged 0 stayed where the potentials put them, and those tagged 2 moved as one body. The undoped stacks' and crystalline oxides' values were calculated beforehand in our DFT code, with the same PAW files. A threshold shift is the vacuum step of a blank, which is the same stack with a layer of HfO₂, less this stack's. The learned potential is poor for open 4f shells, so it melted Y in place of Dy, and only the DFT relaxation tells the two apart. There Dy is trivalent, with its 4f electrons held in the core, so their levels are left out of the gap. The blank's layer has as many cations as this one. What HSE06 adds to the blank is taken from a blank with eight. No cell was tested for whether bonds still join the silica to the hafnia.", "check_against_measurements": "At this dose the method failed its check. With La, Al and Y, mean shifts from the blank were 0.165 V off, where predicting no shift gives 0.166, though the three came out in the measured order. From the stack with no layer, which wasn't the check's zero, they were 0.05 V off. The measured values were interpolated or scaled from other doses, and the other elements and quantities are unchecked at this one. Measured with Dy alone, in other stacks: about −0.25 V from a 1 nm cap, of which an unknown share reached the interface (Van Elshocht et al., Journal of Vacuum Science and Technology B 27, 209, 2009). Measured with La alone, in other stacks: −55 mV for each 10¹⁴/cm² (Suarez-Segovia et al., IEEE Electron Device Letters), and −0.35 V from a cap of unknown dose (Sato et al., VLSI Symposium 2008).", "limits": "There is no silicon channel, gate metal or fixed charge, and the layer was put at the interface by hand. The potentials have no explicit long-range electrostatics. PET-MAD's energies favour large dipoles more than r²SCAN's do, so it probably exaggerates differences between layers. The slab's free faces can set its gap. The melt's height is fixed by an assumed volume for each oxide, which the added thickness mostly repeats.", "note": "This is one small glass. Its step scatters from glass to glass by 0.6 to 1.2 V, depending on the layer, so only the mean of many is a prediction. A state's shares are as our DFT code divides it among the atoms, and another division would give other shares.", "caution": "Some of these results are doubtful; see the notes after them.", "zero_of_the_shifts": "The blank only adds HfO₂ to HfO₂, which should shift nothing, yet its vacuum step lies 0.21 ± 0.05 V from that of the stack with no layer, for an unknown cause. So the zero of these shifts is unsure by about that much, and those from the blank were mostly more negative than the measured ones.", "threshold_shift_of_all_cells_V": {"mean": -0.312, "standard_error": 0.072, "cells": 128, "mean_from_the_stack_with_no_layer": -0.099}, "r2SCAN": {"vacuum_step_hafnia_less_silica_eV": -1.097, "slab_gap_eV": 4.413, "highest_filled_state_shares": {"Si": 0.0, "O": 0.94, "Hf": 0.04, "La": 0.0, "Dy": 0.01}, "lowest_empty_state_shares": {"Si": 0.0, "O": 0.41, "Hf": 0.59, "La": 0.0, "Dy": 0.0}, "threshold_shift_V": 0.166, "largest_force_left_eV_per_angstrom": 0.086, "dopants": {"Dy": {"effective_coordination_number": 4.81, "oxygen_bond_angstrom": 2.234, "share_of_its_oxygens_on_Si": 0.4, "share_of_its_oxygens_on_Hf": 0.7}, "La": {"effective_coordination_number": 5.35, "oxygen_bond_angstrom": 2.418, "share_of_its_oxygens_on_Si": 0.45, "share_of_its_oxygens_on_Hf": 0.64}}, "Si_O_Si_bridges": 45, "oxygens_on_one_Si": 6, "O_O_bonds": 0}, "structure_from_the_learned_potentials": {"cell_angstrom": [10.5, 10.5, 28.0], "elements": "Si O Si O O Si Si O Si O O O O Si O Si O O O O Si O Si O O Si Si Si O O O O Si O O Si O O O Si O O O Si O Si O O O O O O O Si Si O O O O O O O Si Si Si O Si O O Si O O O Hf O O O Hf Hf O Hf O O O O O O O O O O Hf O O O Hf O O O Hf O O O O O Hf O O O Hf O Hf O Hf Hf O Hf O O O O O Hf Hf O Hf Hf O O O Hf O Hf Hf O O Hf O O O Hf O Hf Hf O O La Dy O O La O Dy O", "tags": "0000110001101111111110100001111010101101010011010100110011100000000011001221112122121221222111111121221122212212212212111222111122122112212221111111111111", "positions_angstrom": [[4.75, 7.036, 8.67], [2.42, 5.132, 5.925], [0.911, 1.338, 6.19], [9.968, 1.146, 5.42], [8.07, 0.57, 12.085], [7.221, 5.571, 9.306], [4.015, 5.354, 6.302], [6.361, 6.863, 8.88], [9.177, 10.267, 5.854], [10.268, 8.015, 9.904], [3.636, 9.686, 11.339], [8.077, 5.046, 8.023], [1.998, 3.442, 13.185], [4.092, 0.706, 10.921], [6.152, 4.546, 9.995], [0.197, 8.055, 11.489], [2.452, 4.165, 10.558], [10.185, 6.652, 12.078], [4.461, 0.835, 9.368], [2.138, 8.86, 9.303], [1.436, 4.697, 9.442], [4.184, 5.686, 7.911], [2.964, 8.406, 10.603], [8.884, 2.545, 8.135], [4.571, 6.675, 5.514], [6.017, 2.934, 6.277], [1.333, 4.062, 6.518], [6.876, 1.421, 11.413], [1.849, 7.942, 11.7], [6.07, 5.592, 12.45], [10.459, 1.439, 12.677], [9.097, 10.41, 7.494], [9.503, 5.416, 11.251], [2.568, 8.235, 5.533], [2.93, 1.679, 11.428], [8.727, 3.839, 7.162], [10.149, 9.458, 12.003], [6.992, 1.208, 9.803], [7.56, 3.459, 6.073], [8.328, 4.727, 13.911], [10.188, 4.301, 6.525], [6.855, 2.956, 11.834], [1.618, 2.688, 5.684], [0.97, 7.788, 8.886], [1.562, 6.284, 9.061], [9.692, 0.501, 11.651], [4.386, 8.223, 7.61], [8.897, 4.478, 12.404], [6.209, 0.022, 7.529], [9.792, 0.802, 10.005], [0.701, 8.116, 7.351], [10.209, 9.089, 5.333], [10.467, 4.607, 10.19], [2.866, 3.288, 11.868], [6.171, 10.5, 5.899], [0.667, 1.459, 7.789], [8.297, 6.038, 10.396], [4.431, 3.674, 12.06], [4.092, 7.35, 10.135], [5.818, 1.536, 5.438], [7.659, 10.104, 5.323], [1.819, 3.884, 8.04], [4.148, 8.184, 5.988], [5.887, 1.155, 8.639], [1.2, 8.951, 6.047], [4.926, 4.071, 5.885], [9.696, 1.158, 8.379], [5.078, 9.391, 5.398], [9.416, 3.952, 14.829], [5.876, 4.267, 11.593], [1.77, 10.483, 6.059], [5.759, 2.565, 7.848], [6.783, 9.164, 16.683], [4.456, 2.475, 22.252], [0.455, 9.479, 20.664], [7.016, 4.184, 19.053], [9.867, 5.741, 16.724], [7.066, 9.913, 14.872], [7.122, 7.725, 21.15], [4.044, 9.824, 17.563], [4.458, 5.974, 22.251], [3.312, 0.726, 22.674], [5.889, 8.686, 13.963], [5.755, 7.724, 22.622], [3.495, 7.952, 15.261], [0.458, 5.977, 20.664], [5.706, 9.478, 20.666], [4.556, 4.4, 18.482], [0.503, 4.225, 22.619], [8.232, 2.475, 20.861], [8.234, 5.976, 20.859], [2.71, 0.78, 17.059], [1.698, 7.738, 19.006], [6.943, 7.721, 19.064], [4.617, 7.383, 18.028], [5.974, 5.96, 18.528], [6.898, 3.956, 14.375], [2.441, 0.824, 15.067], [8.562, 4.225, 22.672], [8.686, 4.06, 16.848], [5.703, 2.476, 20.665], [3.314, 7.726, 22.673], [6.881, 2.835, 16.843], [2.088, 6.018, 17.073], [0.452, 2.474, 20.661], [9.707, 2.474, 22.248], [3.311, 4.226, 22.677], [9.741, 7.839, 18.194], [5.753, 4.224, 22.621], [9.71, 9.474, 22.252], [1.716, 4.258, 18.977], [9.707, 5.974, 22.249], [0.506, 0.726, 22.621], [0.419, 5.97, 18.441], [1.871, 4.226, 21.148], [2.984, 9.476, 20.862], [5.814, 9.321, 18.429], [5.706, 5.975, 20.664], [4.245, 4.363, 15.577], [9.695, 0.626, 18.668], [4.331, 2.149, 17.164], [8.564, 0.727, 22.676], [4.458, 9.476, 22.251], [7.121, 0.725, 21.151], [9.69, 4.162, 18.628], [2.896, 7.948, 17.164], [0.253, 9.494, 18.601], [9.717, 2.39, 16.71], [2.981, 2.476, 20.863], [2.985, 5.974, 20.862], [5.791, 2.606, 18.568], [5.754, 0.727, 22.623], [1.87, 0.725, 21.147], [3.004, 4.211, 17.263], [1.771, 0.834, 18.928], [8.233, 9.476, 20.868], [1.872, 7.725, 21.148], [6.466, 0.707, 18.932], [8.564, 7.723, 22.676], [0.505, 7.727, 22.62], [7.12, 4.225, 21.148], [1.723, 2.658, 16.896], [5.568, 2.842, 15.367], [0.22, 2.367, 18.476], [1.499, 9.512, 16.983], [8.823, 9.18, 14.952], [3.76, 9.79, 13.972], [0.625, 2.392, 14.474], [5.426, 0.793, 11.851], [8.066, 6.251, 14.377], [5.624, 6.329, 14.526], [7.0, 5.849, 16.818], [8.597, 7.476, 16.291], [5.639, 0.955, 14.724]]}, "structure_after_r2SCAN": {"cell_angstrom": [10.5, 10.5, 28.0], "elements": "Si O Si O O Si Si O Si O O O O Si O Si O O O O Si O Si O O Si Si Si O O O O Si O O Si O O O Si O O O Si O Si O O O O O O O Si Si O O O O O O O Si Si Si O Si O O Si O O O Hf O O O Hf Hf O Hf O O O O O O O O O O Hf O O O Hf O O O Hf O O O O O Hf O O O Hf O Hf O Hf Hf O Hf O O O O O Hf Hf O Hf Hf O O O Hf O Hf Hf O O Hf O O O Hf O Hf Hf O O La Dy O O La O Dy O", "tags": "0000110001101111111110100001111010101101010011010100110011100000000011001221112122121221222111111121221122212212212212111222111122122112212221111111111111", "positions_angstrom": [[4.75, 7.036, 8.67], [2.42, 5.132, 5.925], [0.911, 1.338, 6.19], [9.968, 1.146, 5.42], [8.169, 0.566, 12.031], [7.227, 5.562, 9.304], [4.015, 5.354, 6.302], [6.361, 6.863, 8.88], [9.177, 10.267, 5.854], [10.247, 7.972, 9.876], [3.708, 9.66, 11.335], [8.077, 5.046, 8.023], [2.243, 3.39, 13.205], [4.109, 0.697, 10.929], [6.148, 4.526, 9.931], [0.19, 7.993, 11.464], [2.417, 4.215, 10.591], [10.258, 6.551, 11.991], [4.482, 0.817, 9.376], [2.116, 8.896, 9.301], [1.476, 4.725, 9.404], [4.184, 5.686, 7.911], [2.953, 8.428, 10.59], [8.884, 2.545, 8.135], [4.571, 6.675, 5.514], [6.017, 2.934, 6.277], [1.333, 4.062, 6.518], [6.958, 1.393, 11.37], [1.834, 7.95, 11.658], [6.166, 5.466, 12.456], [10.624, 1.257, 12.688], [9.097, 10.41, 7.494], [9.59, 5.315, 11.166], [2.568, 8.235, 5.533], [2.915, 1.667, 11.332], [8.727, 3.839, 7.162], [10.036, 9.36, 11.964], [7.029, 1.16, 9.766], [7.56, 3.459, 6.073], [8.978, 4.405, 13.86], [10.188, 4.301, 6.525], [6.981, 2.934, 11.745], [1.618, 2.688, 5.684], [0.97, 7.788, 8.886], [1.635, 6.314, 9.046], [9.775, 0.449, 11.612], [4.386, 8.223, 7.61], [9.337, 4.202, 12.29], [6.209, 0.022, 7.529], [9.858, 0.792, 9.988], [0.701, 8.116, 7.351], [10.209, 9.089, 5.333], [10.456, 4.625, 9.969], [2.952, 3.264, 11.799], [6.171, 10.5, 5.899], [0.667, 1.459, 7.789], [8.27, 5.913, 10.473], [4.53, 3.542, 11.834], [4.087, 7.367, 10.126], [5.818, 1.536, 5.438], [7.659, 10.104, 5.323], [1.819, 3.884, 8.04], [4.148, 8.184, 5.988], [5.887, 1.155, 8.639], [1.2, 8.951, 6.047], [4.926, 4.071, 5.885], [9.696, 1.158, 8.379], [5.078, 9.391, 5.398], [10.021, 3.585, 14.769], [5.958, 4.206, 11.525], [1.77, 10.483, 6.059], [5.759, 2.565, 7.848], [7.846, 8.672, 16.475], [5.664, 2.017, 22.081], [1.664, 9.021, 20.493], [8.211, 3.699, 18.836], [10.918, 5.282, 16.615], [8.169, 9.485, 14.676], [8.33, 7.267, 20.978], [5.13, 9.334, 17.489], [5.667, 5.516, 22.08], [4.521, 0.268, 22.503], [6.964, 8.297, 13.79], [6.963, 7.265, 22.45], [4.51, 7.544, 15.092], [1.666, 5.519, 20.492], [6.915, 9.02, 20.494], [5.684, 3.922, 18.338], [1.711, 3.767, 22.447], [9.44, 2.017, 20.689], [9.443, 5.517, 20.687], [3.814, 0.301, 16.88], [2.868, 7.306, 18.846], [8.053, 7.266, 18.887], [5.764, 6.85, 17.67], [7.047, 5.505, 18.39], [7.538, 3.69, 14.199], [3.754, 0.361, 14.914], [9.771, 3.767, 22.5], [9.635, 3.722, 16.954], [6.912, 2.018, 20.494], [4.522, 7.268, 22.502], [7.887, 2.43, 16.625], [3.178, 5.55, 16.944], [1.661, 2.016, 20.49], [10.916, 2.016, 22.077], [4.52, 3.768, 22.505], [10.89, 7.392, 18.062], [6.962, 3.766, 22.45], [10.919, 9.016, 22.081], [2.859, 3.776, 18.849], [10.915, 5.516, 22.078], [1.714, 0.268, 22.45], [1.539, 5.541, 18.288], [3.079, 3.767, 20.977], [4.192, 9.018, 20.69], [6.949, 8.878, 18.241], [6.915, 5.517, 20.493], [5.145, 3.882, 15.444], [10.828, 0.189, 18.494], [5.401, 1.683, 17.064], [9.773, 0.269, 22.505], [5.666, 9.017, 22.079], [8.329, 0.267, 20.979], [10.846, 3.757, 18.6], [3.98, 7.508, 17.003], [1.397, 9.066, 18.451], [10.731, 2.067, 16.616], [4.19, 2.018, 20.692], [4.193, 5.516, 20.69], [6.913, 2.136, 18.386], [6.962, 0.269, 22.452], [3.079, 0.266, 20.975], [4.064, 3.711, 17.156], [2.898, 0.362, 18.79], [9.441, 9.018, 20.697], [3.081, 7.267, 20.976], [7.616, 0.243, 18.723], [9.772, 7.264, 22.504], [1.713, 7.268, 22.449], [8.328, 3.767, 20.976], [2.775, 2.148, 16.764], [6.491, 2.375, 15.23], [1.344, 1.935, 18.339], [2.591, 9.077, 16.801], [9.937, 8.767, 14.849], [4.89, 9.391, 13.709], [1.088, 2.108, 14.436], [5.488, 0.784, 11.836], [8.826, 5.942, 14.305], [6.385, 5.996, 14.606], [8.146, 5.354, 16.757], [9.651, 7.059, 16.172], [6.751, 0.517, 14.553]]}, "notes_on_the_results": {"known_limit": "Where our DFT code holds a lanthanide's 4f shell in the core, it uses pslibrary's PAW files with an added f projector. That projector was set by agreement with VASP, so a repeat in VASP isn't wholly independent. "}, "run_times": ["melt and quench of 2 cells with the learned potential PET-MAD, 64 runs (154 atoms): 1,974 to 5,751 s each on 4 vCPUs (AMD EPYC, Intel Xeon).", "r²SCAN relaxation in our DFT code, 128 runs (154 atoms): 101 to 719 s each on 16 vCPUs (AMD EPYC, Intel Xeon).", "HSE06 single point in our DFT code, 4 runs (154 atoms): 476 to 935 s each on 16 vCPUs (AMD EPYC, Intel Xeon)."]}